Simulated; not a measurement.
{"formula": "Li7Mg", "space_group": "Fm-3m", "property": "Bader charges", "method": {"name": "r²SCAN, with Bader's analysis of the density", "program": "our DFT code", "known_error": "In our tests on over 100 crystals, our DFT code's and VASP's mean charges of an element differed by 0.01 e in the median, and by about 0.3 e at most, in perchlorates, where our DFT code's match a calculation with all the electrons."}, "notes": ["A Bader charge is not an oxidation state: in a salt it's usually smaller, and in an alloy it also counts how the atoms share the space.", "Our own script averages the atoms' charges, and gives any maximum of the density on a bond between two like atoms of a non-metal or metalloid to those atoms.", "Electrons between the atoms, as in an electride, count as an atom's unless the density has a maximum there."], "values": {"mean_charges_e": {"Li": 0.83, "Mg": -5.82}, "mean_basin_volumes_Å3": {"Li": 4.8, "Mg": 132.7}}, "structure": {"cell": {"a": 8.725}, "sites": [["Li", "4a", 0, 0, 0], ["Li", "24d", 0, 0.25, 0.25], ["Mg", "4b", 0.5, 0.5, 0.5]], "relaxed_in": "r²SCAN", "starting_structure": "a calculated one from the Alexandria database"}, "ground_state": {"method": "r²SCAN", "program": "our DFT code", "energy_above_hull_meV_per_atom": 2, "magnetic_order": "none"}, "run_times": {"this_property": ["Our DFT code, r²SCAN single point with Bader charges (8 atoms, 8×8×8 k-mesh): 3 s on 4 vCPUs (AMD EPYC)."]}}